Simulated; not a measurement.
{"formula": "MnCrN2", "space_group": "I-42d", "property": "magnetic ground state among collinear orders", "method": {"name": "r²SCAN", "program": "dft", "known_error": "On metals of V to Ni other than oxides and halides in our tests, it told rightly whether a magnet has a net moment or is an antiferromagnet in 82 of 96, made strong magnets' net moments 14% too large on average, and gave moments to 13 of 22 that have no magnetic order. Its competing phases and elements may have used any of our builds. Put on one zero, their energies agreed within 0.13 meV per atom in nine of ten, but about one magnetic run in fifty ended in another state."}, "notes": ["The moments are spins alone, and a site's is that within a sphere whose radius is about 0.4 of its atom's shortest bond.", "The polarisation is averaged over about 0.1 eV.", "Moments that are too large can reverse the polarisation's sign, as they do in iron.", "In our tests r²SCAN made most magnetic metals' net moments too large, a few by over half. A weak moment can be several times too large, and even a large one may not be real."], "caution": "Some of these results are doubtful; see the notes after them.", "values": {"magnetic_order": "ferrimagnetic", "kind_of_order_is_decided_in_this_method": true, "net_moment_μB_per_formula_unit": 1.99, "magnetisation_T": 0.52, "site_moments_μB": {"Mn": [3.35, -3.29], "Cr": [1.69, 1.65], "N": -0.07}, "spin_polarisation_at_fermi_level_percent": 79, "list_of_orders": [{"order": "the ground state's order (spins opposed in all of the Mn–Mn pairs at 3.13 Å and half of the Cr–Mn pairs at 3.13 Å)", "energy_meV_per_magnetic_atom": -186}, {"order": "spins opposed in 3/4 of the Mn–Mn pairs at 3.13 Å and 3/4 of the Cr–Mn pairs at 3.13 Å", "energy_meV_per_magnetic_atom": -133}, {"order": "spins opposed in all of the Mn–Mn pairs at 3.13 Å and none of the Cr–Mn pairs at 3.13 Å", "energy_meV_per_magnetic_atom": -127}, {"order": "Cr opposed to Mn (spins opposed in none of the Mn–Mn pairs at 3.13 Å and all of the Cr–Mn pairs at 3.13 Å)", "energy_meV_per_magnetic_atom": -32}, {"order": "parallel spins", "energy_meV_per_magnetic_atom": 0}]}, "structure": {"cell": {"a": 4.474, "c": 8.836}, "sites": [["Mn", "4a", 0, 0, 0], ["Cr", "4b", 0, 0, 0.5], ["N", "8d", 0.2761, 0.25, 0.125]], "relaxed_in": "r²SCAN", "starting_structure": "a calculated one from the Alexandria database"}, "ground_state": {"method": "r²SCAN", "program": "dft", "energy_above_hull_meV_per_atom": 98}, "notes_on_the_results": {"notes": ["By their coarse meshes of k-points, the list's energies can be several meV off.", "Spins are opposed in half of the Cr–Mn pairs at 3.14 Å and in all of the Mn–Mn pairs at 3.14 Å.", "This is the lowest state found from 19 collinear starts. The list's distances and energies, per Mn or Cr atom, are from rougher runs with fewer k-points, on the structure relaxed from parallel spins. With the two compared states relaxed and with the full k-points, this state lies 190 meV per Mn or Cr atom below parallel spins. The list leaves out further states, from −125 up.", "It isn't a half-metal: the minority spin has a gap of 0.51 eV, but the Fermi level lies 0.15 eV above it."]}}